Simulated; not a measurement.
{"material": "amorphous Mg₀.₅Sr₀.₅O₀.₆₁N₀.₂₆ on GaN", "family": "amorphous insulators on GaN and silicon carbide", "design": {"channel": "GaN", "host": "Mg", "guest": "Sr", "share": 0.5, "nitrogen": 0.3}, "what": "one cell of amorphous Mg₀.₅Sr₀.₅O₀.₆₁N₀.₂₆", "formula": "Mg31Sr31N16O38", "method": "Quenched from the melt with the learned potential PET-MAD, which also gave the vibrations, and relaxed with its cell in r²SCAN (our DFT code). The gap with vibrations is from one snapshot, so its difference from the gap at rest is noisy. A gap is at Γ. It passes over one filled level for every 20 anions, and up to as many empty ones that are spread over fewer than ten atoms. The optical permittivity is from r²SCAN in VASP.", "check_against_measurements": {"summary": "Barriers for holes were compared with 18 photoemission values from three groups, mostly of simple oxides on GaN. A change of insulator within one group's values was 0.63 eV off, against 1.03 eV for predicting no change, but among the metal oxides alone it was hardly better than predicting no change. Barriers for electrons failed the same check (1.6 eV off, no better than no change), and oxynitrides, the interface's own dipole and the other properties are unchecked.", "properties": {"barrier for holes": {"bar": "missed, with an error in a change of 0.63 eV, where 0.5 was allowed and predicting no change gives 1.03", "least_change_taken_as_resolved": "0.65 eV"}}, "failed": {"barrier for electrons": "an error in a change of 1.63 eV, against a bar of 0.50 and 1.60 for predicting no change"}}, "caveats": ["By our own rule, a cell is partly crystallised if its cations' strongest Bragg peak is over half a perfect crystal's. Glassy ones have 0.15 to 0.4 of it, and some lie between.", "The hybrid's gaps of these glasses can miss those of real films by about 2 eV either way. Silica's is 9.9 eV against a measured 8.9 (Afanas'ev and Stesmans, 2000), and MgO's barriers on GaN are 2.3 eV for holes and 0.1 for electrons, against a measured 1.2 and 2.8 (Supardan and colleagues, 2019)."], "caution": "Some of these results are doubtful; see the notes after them.", "quench_ps": 13.8, "partly_crystallised": false, "density_g_cm3": 3.6, "optical_permittivity_zz": 3.989, "gap_ev": {"r2scan": 0.912, "hse06": 1.567, "dielectric_dependent_pbe0": 2.267, "dielectric_dependent_pbe0_with_vibrations": 2.146}, "cations": {"Mg": {"anions_around": 3.968, "median_bond_angstrom": 2.045}, "Sr": {"anions_around": 4.839, "median_bond_angstrom": 2.532}}, "largest_force_left_ev_angstrom": 0.019, "structure_from_learned_potential": {"lattice_angstrom": [[12.578, 0.0, 0.0], [0.0, 12.578, 0.0], [0.0, 0.0, 12.578]], "sites_fractional": [["O", 0.2993, 0.3542, 0.1304], ["Sr", 0.6603, 0.7568, 0.3569], ["O", 0.5829, 0.9356, 0.9776], ["Mg", 0.9196, 0.902, 0.184], ["Mg", 0.9129, 0.3794, 0.7695], ["O", 0.8174, 0.4625, 0.6832], ["Sr", 0.8008, 0.5892, 0.8239], ["Mg", 0.056, 0.8392, 0.5722], ["Mg", 0.8148, 0.2695, 0.3222], ["O", 0.5342, 0.3949, 0.4394], ["Sr", 0.1635, 0.9152, 0.2298], ["Sr", 0.1694, 0.4701, 0.0529], ["N", 0.573, 0.4324, 0.0091], ["O", 0.051, 0.5643, 0.4304], ["Mg", 0.4541, 0.3303, 0.0678], ["N", 0.0037, 0.0402, 0.2337], ["O", 0.7739, 0.9487, 0.8487], ["Mg", 0.9315, 0.3538, 0.1787], ["O", 0.0757, 0.1749, 0.666], ["O", 0.1591, 0.6412, 0.9709], ["O", 0.3566, 0.8086, 0.4881], ["Sr", 0.7821, 0.876, 0.5454], ["O", 0.4895, 0.6966, 0.029], ["Mg", 0.2366, 0.9087, 0.4643], ["O", 0.705, 0.6182, 0.0771], ["O", 0.3804, 0.4997, 0.8253], ["Mg", 0.6554, 0.6749, 0.6513], ["Mg", 0.9941, 0.3137, 0.9477], ["O", 0.175, 0.9675, 0.5968], ["Mg", 0.2504, 0.9646, 0.0098], ["Sr", 0.0854, 0.5605, 0.8136], ["Mg", 0.4964, 0.8469, 0.0677], ["Sr", 0.4908, 0.1009, 0.0367], ["Sr", 0.9489, 0.5809, 0.5893], ["N", 0.5226, 0.5949, 0.5855], ["Mg", 0.7199, 0.018, 0.98], ["O", 0.1763, 0.2334, 0.3816], ["Sr", 0.8177, 0.0888, 0.7286], ["N", 0.4046, 0.2607, 0.9246], ["Sr", 0.6637, 0.3918, 0.6112], ["Sr", 0.746, 0.7985, 0.0275], ["Sr", 0.5364, 0.9882, 0.5425], ["Sr", 0.339, 0.6696, 0.9234], ["O", 0.037, 0.4191, 0.6766], ["Mg", 0.0398, 0.1623, 0.3428], ["O", 0.3282, 0.5092, 0.4212], ["Mg", 0.5021, 0.3918, 0.8708], ["Mg", 0.6559, 0.2233, 0.1781], ["Sr", 0.9587, 0.3024, 0.5276], ["O", 0.361, 0.9121, 0.1043], ["N", 0.0868, 0.7141, 0.6741], ["N", 0.618, 0.6488, 0.8149], ["Mg", 0.0398, 0.051, 0.5882], ["Mg", 0.068, 0.7683, 0.994], ["O", 0.0262, 0.7942, 0.1447], ["O", 0.8091, 0.711, 0.6503], ["O", 0.2837, 0.295, 0.6879], ["O", 0.9492, 0.2271, 0.0781], ["N", 0.4935, 0.2304, 0.2022], ["Mg", 0.9658, 0.9576, 0.3782], ["Sr", 0.4229, 0.4223, 0.2737], ["O", 0.1538, 0.889, 0.916], ["Sr", 0.915, 0.8209, 0.7797], ["O", 0.9196, 0.7226, 0.94], ["N", 0.5699, 0.5757, 0.289], ["O", 0.5929, 0.8183, 0.189], ["Sr", 0.4429, 0.1855, 0.7405], ["Sr", 0.0845, 0.1131, 0.8524], ["Sr", 0.7543, 0.3168, 0.9693], ["Mg", 0.3015, 0.3603, 0.8321], ["Mg", 0.7903, 0.1249, 0.459], ["Mg", 0.5686, 0.6672, 0.1599], ["N", 0.7698, 0.2895, 0.4756], ["O", 0.9092, 0.2306, 0.8339], ["O", 0.291, 0.0047, 0.3546], ["Sr", 0.2543, 0.153, 0.5352], ["O", 0.5357, 0.3393, 0.7305], ["N", 0.7637, 0.3673, 0.197], ["Mg", 0.7118, 0.9696, 0.2746], ["Mg", 0.487, 0.5551, 0.4345], ["Mg", 0.0631, 0.1286, 0.1162], ["Sr", 0.5793, 0.841, 0.8072], ["O", 0.5938, 0.9383, 0.3776], ["N", 0.7454, 0.1287, 0.2885], ["Sr", 0.5656, 0.2087, 0.4029], ["Sr", 0.3009, 0.1678, 0.2437], ["O", 0.9567, 0.0973, 0.464], ["N", 0.9157, 0.4531, 0.9193], ["N", 0.093, 0.8428, 0.4111], ["O", 0.3962, 0.7454, 0.7469], ["O", 0.8037, 0.966, 0.1046], ["O", 0.9679, 0.2989, 0.3223], ["O", 0.6813, 0.1558, 0.0346], ["Mg", 0.8533, 0.1077, 0.1642], ["Mg", 0.2595, 0.2459, 0.0026], ["Mg", 0.4772, 0.5989, 0.7445], ["Sr", 0.43, 0.8859, 0.3023], ["N", 0.8366, 0.8578, 0.3331], ["Sr", 0.9063, 0.5769, 0.0682], ["O", 0.5963, 0.8201, 0.6116], ["O", 0.9442, 0.9427, 0.6383], ["N", 0.1518, 0.3203, 0.8937], ["N", 0.2048, 0.1062, 0.0569], ["O", 0.7137, 0.0526, 0.5732], ["Mg", 0.589, 0.5901, 0.9618], ["Mg", 0.6609, 0.476, 0.137], ["O", 0.0302, 0.4731, 0.173], ["Sr", 0.7055, 0.459, 0.373], ["Mg", 0.1321, 0.3077, 0.7214], ["Sr", 0.2265, 0.8408, 0.7393], ["Mg", 0.4539, 0.7477, 0.5926], ["Sr", 0.4003, 0.4034, 0.5821], ["Sr", 0.2128, 0.6511, 0.4934], ["Sr", 0.1276, 0.4201, 0.3342], ["Sr", 0.9869, 0.7058, 0.3172], ["O", 0.4426, 0.1578, 0.5484]]}, "structure_after_r2scan": {"lattice_angstrom": [[12.36, -0.127, 0.083], [-0.127, 12.612, -0.03], [0.083, -0.03, 12.731]], "sites_fractional": [["O", 0.298, 0.3556, 0.128], ["Sr", 0.6614, 0.7561, 0.3583], ["O", 0.5752, 0.9382, 0.9773], ["Mg", 0.9201, 0.9016, 0.1835], ["Mg", 0.9133, 0.377, 0.7711], ["O", 0.8166, 0.4597, 0.6894], ["Sr", 0.7984, 0.5837, 0.8281], ["Mg", 0.0537, 0.8379, 0.57], ["Mg", 0.8151, 0.2701, 0.3207], ["O", 0.5331, 0.3969, 0.4392], ["Sr", 0.1685, 0.9167, 0.2295], ["Sr", 0.1717, 0.4681, 0.0456], ["N", 0.5766, 0.4338, 0.0073], ["O", 0.0454, 0.562, 0.4289], ["Mg", 0.4552, 0.3313, 0.0669], ["N", 0.0068, 0.0401, 0.2336], ["O", 0.7734, 0.9484, 0.8506], ["Mg", 0.9345, 0.3544, 0.1764], ["O", 0.0663, 0.1741, 0.6665], ["O", 0.1545, 0.6415, 0.9693], ["O", 0.3577, 0.8123, 0.4933], ["Sr", 0.7792, 0.8772, 0.5443], ["O", 0.4882, 0.695, 0.0352], ["Mg", 0.2374, 0.9111, 0.4654], ["O", 0.7078, 0.6204, 0.077], ["O", 0.3746, 0.5004, 0.8308], ["Mg", 0.653, 0.676, 0.6544], ["Mg", 0.9938, 0.3111, 0.9472], ["O", 0.1757, 0.9704, 0.5963], ["Mg", 0.2482, 0.961, 0.0105], ["Sr", 0.0883, 0.562, 0.8098], ["Mg", 0.4945, 0.8463, 0.0719], ["Sr", 0.4839, 0.1018, 0.0386], ["Sr", 0.947, 0.5786, 0.5905], ["N", 0.5169, 0.5959, 0.5879], ["Mg", 0.7181, 0.0184, 0.9821], ["O", 0.1771, 0.2364, 0.3855], ["Sr", 0.8207, 0.0868, 0.7268], ["N", 0.4073, 0.2595, 0.924], ["Sr", 0.6645, 0.3938, 0.6073], ["Sr", 0.7503, 0.7992, 0.0214], ["Sr", 0.5322, 0.9859, 0.5431], ["Sr", 0.3378, 0.676, 0.9259], ["O", 0.0405, 0.4175, 0.6771], ["Mg", 0.0399, 0.1628, 0.3416], ["O", 0.325, 0.5109, 0.4198], ["Mg", 0.5032, 0.3949, 0.8713], ["Mg", 0.656, 0.2213, 0.1793], ["Sr", 0.9649, 0.3046, 0.5244], ["O", 0.3526, 0.9022, 0.1075], ["N", 0.0859, 0.7142, 0.6697], ["N", 0.6151, 0.6507, 0.818], ["Mg", 0.0381, 0.0502, 0.5858], ["Mg", 0.0667, 0.7707, 0.991], ["O", 0.0265, 0.7947, 0.1418], ["O", 0.8086, 0.7089, 0.6452], ["O", 0.2851, 0.2912, 0.6888], ["O", 0.9534, 0.2257, 0.0783], ["N", 0.4924, 0.2351, 0.2026], ["Mg", 0.9678, 0.9556, 0.376], ["Sr", 0.4243, 0.423, 0.274], ["O", 0.1529, 0.8898, 0.912], ["Sr", 0.9121, 0.8181, 0.7757], ["O", 0.9183, 0.7237, 0.9359], ["N", 0.5723, 0.5781, 0.2901], ["O", 0.5931, 0.8219, 0.1911], ["Sr", 0.448, 0.1886, 0.7383], ["Sr", 0.0794, 0.1119, 0.8503], ["Sr", 0.7536, 0.3157, 0.9715], ["Mg", 0.3023, 0.355, 0.8326], ["Mg", 0.7904, 0.1257, 0.4583], ["Mg", 0.5727, 0.6691, 0.1618], ["N", 0.7721, 0.2917, 0.4728], ["O", 0.904, 0.2293, 0.8365], ["O", 0.2958, 0.0064, 0.3569], ["Sr", 0.2554, 0.1545, 0.5351], ["O", 0.533, 0.3482, 0.7289], ["N", 0.7645, 0.3679, 0.1962], ["Mg", 0.71, 0.9664, 0.2734], ["Mg", 0.4867, 0.5571, 0.4356], ["Mg", 0.0674, 0.1276, 0.1158], ["Sr", 0.5778, 0.842, 0.81], ["O", 0.5954, 0.9329, 0.3827], ["N", 0.7443, 0.1274, 0.2885], ["Sr", 0.565, 0.211, 0.4033], ["Sr", 0.3015, 0.1694, 0.2457], ["O", 0.957, 0.0947, 0.462], ["N", 0.9215, 0.4526, 0.9193], ["N", 0.0941, 0.8423, 0.411], ["O", 0.3939, 0.7479, 0.7494], ["O", 0.8057, 0.9665, 0.1032], ["O", 0.9708, 0.2975, 0.3163], ["O", 0.6788, 0.1552, 0.0366], ["Mg", 0.8554, 0.1066, 0.1661], ["Mg", 0.2597, 0.2423, 0.0021], ["Mg", 0.4735, 0.5982, 0.7472], ["Sr", 0.4308, 0.8821, 0.3066], ["N", 0.8376, 0.856, 0.3297], ["Sr", 0.9146, 0.5792, 0.065], ["O", 0.5955, 0.8223, 0.6178], ["O", 0.9422, 0.94, 0.6367], ["N", 0.1516, 0.3084, 0.8928], ["N", 0.2141, 0.1027, 0.0638], ["O", 0.714, 0.0535, 0.5745], ["Mg", 0.5863, 0.5918, 0.9647], ["Mg", 0.6639, 0.4768, 0.135], ["O", 0.035, 0.4759, 0.1716], ["Sr", 0.7089, 0.4612, 0.3689], ["Mg", 0.1308, 0.3043, 0.723], ["Sr", 0.2249, 0.8424, 0.7359], ["Mg", 0.4523, 0.7477, 0.5963], ["Sr", 0.397, 0.4077, 0.5817], ["Sr", 0.2108, 0.6529, 0.492], ["Sr", 0.1313, 0.4225, 0.3302], ["Sr", 0.9886, 0.7054, 0.3152], ["O", 0.4457, 0.1567, 0.5503]]}, "notes_on_the_results": {"known_limit": "Against 12 measured cases on GaN and SiC, ten of this method's conduction edges were within about 0.8 eV, as often high as low. MgO's was about 3 eV too low, and that of an oxide of Al and Ti 1.5 eV too high. So a change in the barrier for electrons between insulators was no better than predicting none. "}, "run_times": ["r²SCAN and HSE06 on the channel's crystal in our DFT code (4 atoms): 11 s on 16 vCPUs (Intel Xeon).", "melt, quench and vibrations of the glass with PET-MAD, 6 runs (116 atoms): 2,055 to 2,595 s each on 4 vCPUs (AMD EPYC).", "r²SCAN relaxation of the glass in our DFT code, 6 runs (116 atoms): 196 to 505 s each on 16 vCPUs (AMD EPYC, Intel Xeon).", "levels of the glass in our DFT code, once with HSE06 and twice with dielectric-dependent PBE0, 5 runs (116 atoms): 352 to 1,604 s each on 16 vCPUs (AMD EPYC, Intel Xeon).", "melt and quench of the insulator on the channel with PET-MAD, 10 runs (303 atoms): 872 to 2,038 s each on 16 vCPUs (AMD EPYC, Intel Xeon).", "r²SCAN relaxation of the stack in our DFT code, 10 runs (393 atoms): 488 to 1,512 s each on 16 vCPUs (AMD EPYC, Intel Xeon)."]}